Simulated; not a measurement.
{"material": "amorphous Si₅₁H₄₉ at 1.882 g/cm³", "family": "covalent amorphous films", "design": {"base": "Si", "second": "H", "second_percent": 49, "third": null, "third_percent": 0, "fourth": null, "fourth_percent": 0, "packing": 93}, "nominal_atomic_percent": {"H": 49.0, "Si": 51.0}, "method": "One cell of this glass, which learned potentials quenched from the melt and DFT then relaxed. One cell's values scatter about the glass's. Springs hindered gas molecules from forming while it was hot, and where there is Si they also hinder any O from bonding to C or H. The density is an input. So fast a quench leaves far more dangling bonds than a real film has, and the composition may really crystallise or unmix. VASP then calculated the cells in r²SCAN+rVV10 at one k-point, without spin. A cell counts as relaxed if no force is over 0.15 eV/Å. A learned potential proposes how the ions follow a strain or a field, and directions in which it slides are pinned. That can leave one cell's modulus a fifth too high. The moduli are Voigt's averages, an upper bound. Neighbours are counted within 0.4 Å of the sum of their covalent radii but not across four-membered rings, and their means are over the atoms other than hydrogen. The mean bond length averages each kind of bond's median, and leaves out bonds to hydrogen. The formation energy is from the elements' crystals and molecules, whose runs had their own cutoff and k-meshes, with no correction. The electrons' responses are plain r²SCAN's. The spectrum is of independent electrons on a finer mesh, with the empty bands raised by HSE06's shift. The index is at 633 nm, from ε∞ in a finite field, with that spectrum's dispersion. A defect's absorption can pull a cell's index below √ε∞.", "check_against_measurements": {"summary": "Against measurements on deposited films, at their measured densities, this method's mean error, and its root-mean-square error in a change, were: Young's modulus 15% high and 31% (9 cases, and 4 with no value); index 31% high and 76% (10 cases, and 7 with no value); dielectric constant κ 4% low and 23% (13 cases, and 1 with no value). Over amorphous materials of all sorts, they were 1% high and 2% for 50 bond lengths, and 1% high and 13% for 53 coordination numbers. The index did no better than predicting no change. No formation energy or thermal conductivity was compared.", "properties": {"Young's modulus": {"bar": "missed, with an error in a change of 31%, against a bar of 22% and 143% for predicting no change", "least_change_taken_as_resolved": "37%"}, "dielectric constant κ": {"bar": "missed, with an error in a change of 23%, against a bar of 15% and 40% for predicting no change", "least_change_taken_as_resolved": "27%"}, "mean bond length": {"bar": "missed, with an error in a change of 2.7% among films, against a bar of 2% and 22% for predicting no change", "least_change_taken_as_resolved": "4%"}, "mean coordination number": {"bar": "missed, with an error in a change of 13% (15% among films), against a bar of 10% and 69% for predicting no change", "least_change_taken_as_resolved": "17%"}}, "failed": {"refractive index": "an error in a change of 76%, against a bar of 3.5% and 18% for predicting no change"}}, "atoms_in_the_cell": {"H": 74, "Si": 77}, "density_g_per_cm3": 1.882, "youngs_modulus_gpa": 60.37, "mean_coordination": 4.013, "mean_bond_length_angstrom": 2.331, "formation_energy_ev_per_atom": 0.164, "pressure_gpa": 3.152, "static_dielectric_constant": 9.823, "refractive_index": 2.951, "bulk_modulus_gpa": 45.862, "shear_modulus_gpa": 23.571, "electronic_dielectric_constant": 7.679, "hse06_gap_between_levels_at_gamma_ev": 1.162, "failures": [], "structure_from_the_learned_potential": {"cubic_cell_side_angstrom": 12.544, "positions_angstrom": {"H": [[0.009, 1.27, 4.087], [6.859, 8.975, 2.267], [12.465, 7.707, 0.517], [4.368, 10.558, 3.01], [5.672, 2.598, 2.125], [9.209, 8.219, 12.047], [5.336, 8.354, 3.728], [1.081, 9.125, 2.74], [7.245, 0.69, 1.387], [8.151, 2.211, 0.394], [7.561, 9.814, 0.152], [4.373, 8.254, 6.06], [10.166, 11.467, 10.287], [2.816, 5.67, 6.388], [12.461, 11.628, 3.535], [9.859, 10.523, 5.386], [1.111, 10.845, 6.702], [11.824, 5.286, 11.934], [8.184, 2.316, 3.878], [6.987, 9.17, 4.605], [10.428, 0.868, 7.041], [0.799, 2.582, 7.538], [7.122, 7.317, 0.036], [2.503, 2.278, 6.443], [0.92, 4.142, 12.075], [2.602, 9.815, 6.194], [0.725, 6.493, 6.138], [11.473, 11.348, 7.592], [7.511, 12.391, 3.585], [7.968, 3.867, 2.128], [8.792, 6.422, 7.919], [9.583, 4.254, 4.602], [0.086, 10.654, 1.216], [2.008, 7.308, 1.064], [2.52, 12.095, 5.038], [1.307, 11.233, 9.197], [1.658, 12.026, 2.489], [0.418, 9.862, 4.897], [11.001, 12.077, 0.253], [0.004, 9.277, 8.717], [4.588, 9.608, 1.379], [4.981, 2.083, 0.457], [9.632, 2.684, 10.135], [11.359, 9.272, 6.577], [8.733, 12.068, 12.132], [9.906, 11.206, 3.219], [8.104, 5.457, 3.283], [11.111, 1.132, 8.97], [10.466, 0.144, 4.369], [1.11, 8.244, 6.99], [4.5, 6.366, 4.763], [10.642, 9.313, 10.029], [9.376, 10.86, 7.695], [7.09, 8.199, 10.633], [12.06, 5.715, 1.603], [8.467, 7.224, 1.55], [10.326, 4.207, 1.416], [6.214, 12.003, 12.411], [6.012, 4.068, 3.892], [6.929, 6.751, 6.978], [11.994, 6.148, 9.545], [3.815, 10.25, 8.547], [8.737, 1.509, 8.298], [11.82, 4.452, 8.049], [12.11, 0.511, 1.912], [0.592, 0.509, 7.416], [10.093, 1.471, 12.254], [2.99, 0.012, 7.69], [10.083, 7.05, 9.887], [6.367, 3.798, 0.356], [9.916, 2.468, 2.977], [11.224, 4.32, 9.88], [11.605, 7.012, 7.207], [3.417, 9.206, 4.057]], "Si": [[2.673, 9.389, 11.515], [4.786, 2.138, 11.535], [7.078, 11.074, 9.653], [5.285, 5.94, 10.527], [4.54, 12.008, 2.726], [9.825, 10.049, 2.295], [4.717, 9.241, 12.493], [6.34, 12.499, 7.948], [4.484, 7.167, 8.691], [10.988, 3.295, 2.386], [8.247, 2.303, 5.358], [5.112, 3.829, 2.729], [6.81, 9.652, 5.995], [2.528, 6.008, 1.567], [5.331, 2.003, 8.332], [1.522, 7.046, 5.024], [10.591, 8.076, 6.977], [8.65, 1.639, 9.771], [8.808, 5.041, 11.755], [3.9, 0.107, 4.87], [3.01, 3.339, 3.555], [3.773, 4.197, 11.011], [9.735, 8.271, 9.118], [1.746, 5.276, 3.588], [12.21, 1.195, 9.964], [8.777, 10.893, 6.331], [0.863, 6.494, 9.781], [2.162, 11.651, 11.946], [7.467, 0.198, 5.953], [5.115, 3.667, 6.736], [2.25, 4.173, 0.191], [1.163, 8.391, 8.446], [3.248, 1.045, 8.731], [10.534, 4.137, 7.388], [3.196, 9.078, 9.237], [9.519, 7.234, 5.067], [3.646, 2.337, 5.497], [0.773, 8.036, 11.576], [0.032, 2.427, 5.351], [2.212, 4.552, 9.342], [0.468, 11.623, 10.369], [0.317, 8.725, 3.957], [7.538, 8.825, 9.363], [4.847, 5.952, 1.761], [7.257, 4.322, 6.099], [11.27, 10.667, 0.6], [11.326, 6.982, 1.424], [12.444, 1.855, 1.381], [8.451, 4.965, 8.025], [7.79, 3.616, 0.687], [11.901, 12.461, 4.615], [3.834, 0.154, 10.773], [1.352, 2.436, 8.92], [6.826, 12.139, 2.28], [5.666, 7.123, 12.46], [12.23, 4.309, 3.991], [10.548, 5.169, 5.297], [7.268, 4.795, 10.033], [6.353, 7.987, 7.572], [10.734, 8.185, 3.309], [3.588, 5.275, 7.594], [5.531, 11.189, 11.365], [7.628, 10.058, 1.611], [8.878, 12.096, 10.66], [9.294, 6.992, 0.339], [7.544, 6.078, 4.509], [5.443, 11.51, 6.108], [0.043, 11.856, 6.767], [3.125, 8.681, 5.407], [2.139, 2.309, 1.633], [10.934, 4.272, 11.321], [5.48, 6.894, 3.772], [10.424, 2.133, 6.248], [11.828, 9.75, 11.089], [6.594, 2.577, 10.185], [2.633, 0.02, 1.501], [11.403, 2.088, 11.908]]}}, "structure_relaxed_by_dft": {"cubic_cell_side_angstrom": 12.544, "positions_angstrom": {"H": [[10.765, 1.719, 3.593], [6.88, 9.03, 2.313], [12.335, 8.631, 1.374], [4.335, 10.564, 3.003], [5.687, 2.595, 2.058], [9.232, 8.331, 11.974], [5.555, 8.366, 3.718], [1.002, 9.22, 3.106], [7.147, 0.705, 1.238], [8.081, 2.354, 0.405], [7.534, 9.817, 0.161], [4.195, 8.543, 6.083], [10.157, 11.426, 10.392], [2.89, 5.608, 6.342], [0.548, 11.631, 3.688], [9.711, 10.368, 5.354], [1.55, 10.789, 7.049], [11.916, 5.286, 11.694], [8.336, 2.304, 3.907], [7.07, 9.142, 4.687], [10.427, 0.752, 7.152], [0.719, 2.512, 7.456], [7.151, 7.233, 0.143], [2.42, 2.263, 6.388], [0.902, 4.238, 12.122], [2.396, 9.953, 5.398], [0.844, 6.381, 6.333], [11.76, 11.141, 7.639], [7.503, 12.53, 3.486], [7.769, 4.049, 2.115], [8.807, 6.381, 8.005], [9.562, 4.208, 4.635], [0.12, 10.789, 1.226], [2.098, 7.375, 1.223], [2.488, 12.17, 4.996], [1.385, 11.218, 9.251], [1.665, 12.097, 2.478], [0.024, 9.698, 5.204], [10.98, 12.07, 0.186], [0.026, 9.238, 8.68], [4.562, 9.56, 1.392], [4.888, 2.07, 0.47], [9.592, 2.641, 10.242], [11.172, 9.355, 6.71], [8.673, 12.025, 12.232], [9.973, 11.245, 3.203], [8.149, 5.393, 3.322], [11.077, 1.081, 8.975], [10.939, 11.909, 4.688], [1.252, 8.469, 6.838], [4.548, 6.497, 4.888], [10.636, 9.336, 10.02], [9.421, 10.907, 7.702], [7.071, 8.17, 10.695], [12.508, 6.129, 1.54], [8.702, 7.25, 1.492], [10.849, 4.779, 1.131], [6.054, 11.91, 12.455], [6.061, 3.965, 3.929], [6.982, 6.733, 7.041], [11.961, 6.068, 9.286], [3.882, 10.201, 8.689], [8.705, 1.462, 8.385], [11.86, 4.401, 8.016], [12.021, 0.675, 1.961], [0.725, 0.413, 7.623], [10.127, 1.48, 12.297], [3.067, 0.033, 7.617], [10.126, 7.027, 10.003], [6.334, 3.986, 0.206], [9.7, 3.16, 2.422], [11.084, 4.219, 9.758], [11.647, 7.077, 7.209], [3.489, 8.698, 3.722]], "Si": [[2.549, 9.221, 11.559], [4.73, 2.092, 11.539], [7.061, 11.051, 9.696], [5.297, 5.897, 10.561], [4.53, 12.014, 2.698], [9.862, 10.039, 2.335], [4.642, 9.144, 12.51], [6.321, 12.449, 7.958], [4.476, 7.124, 8.723], [11.048, 3.696, 2.13], [8.243, 2.257, 5.394], [5.157, 3.79, 2.756], [6.771, 9.648, 6.051], [2.531, 6.024, 1.662], [5.339, 1.974, 8.376], [1.443, 6.996, 5.124], [10.545, 8.056, 7.002], [8.624, 1.588, 9.863], [8.894, 5.139, 11.77], [3.891, 0.116, 4.844], [3.037, 3.324, 3.557], [3.734, 4.174, 10.991], [9.744, 8.203, 9.176], [1.747, 5.24, 3.674], [12.194, 1.162, 9.949], [8.751, 10.875, 6.366], [0.819, 6.461, 9.548], [2.131, 11.547, 11.964], [7.439, 0.161, 5.95], [5.121, 3.625, 6.771], [2.248, 4.242, 0.207], [1.188, 8.391, 8.309], [3.242, 1.023, 8.711], [10.55, 4.082, 7.406], [3.162, 9.027, 9.282], [9.534, 7.194, 5.066], [3.621, 2.324, 5.511], [0.64, 7.758, 11.529], [11.816, 1.998, 4.621], [2.174, 4.508, 9.286], [0.462, 11.597, 10.361], [0.09, 8.648, 4.146], [7.526, 8.788, 9.417], [4.853, 5.932, 1.867], [7.262, 4.268, 6.132], [11.303, 10.683, 0.615], [11.796, 7.295, 0.965], [12.421, 1.982, 1.379], [8.472, 4.91, 8.064], [7.731, 3.775, 0.664], [12.368, 12.302, 4.784], [3.777, 0.093, 10.757], [1.309, 2.39, 8.82], [6.809, 12.183, 2.211], [5.688, 7.057, 12.534], [12.232, 4.239, 4.007], [10.551, 5.108, 5.315], [7.305, 4.768, 10.087], [6.344, 7.95, 7.602], [10.646, 8.008, 3.197], [3.608, 5.239, 7.59], [5.446, 11.102, 11.357], [7.66, 10.089, 1.62], [8.858, 12.047, 10.761], [9.536, 7.132, 0.266], [7.582, 6.008, 4.554], [5.416, 11.504, 6.091], [0.395, 11.702, 6.928], [3.053, 8.653, 5.139], [2.138, 2.341, 1.613], [10.948, 4.263, 11.226], [5.551, 6.904, 3.855], [10.338, 2.031, 6.398], [11.889, 9.686, 11.094], [6.578, 2.543, 10.249], [2.631, 0.039, 1.458], [11.419, 2.101, 11.885]]}}, "run_times": ["melt and quenches on learned NEPs in LAMMPS, and an anneal on PET-MAD-S 1.6, 6 runs (151 atoms): 7,262 to 8,896 s each on 4 vCPUs (AMD EPYC).", "r²SCAN+rVV10 relaxation in VASP, 6 runs (151 atoms): 440 to 1,036 s each on 16 vCPUs (AMD EPYC, Intel Xeon).", "r²SCAN response to a field in VASP, with no result: 1,629 s on 16 vCPUs (Intel Xeon).", "r²SCAN+rVV10 elastic constants in VASP, 6 runs (151 atoms): 670 to 1,041 s each on 16 vCPUs (AMD EPYC, Intel Xeon).", "HSE06 levels in VASP, 4 runs (151 atoms): 60 to 95 s each on 16 vCPUs (AMD EPYC, Intel Xeon).", "r²SCAN optical spectrum in VASP, 4 runs (151 atoms): 255 to 306 s each on 16 vCPUs (AMD EPYC, Intel Xeon).", "r²SCAN response to a field in VASP, 3 runs (151 atoms): 581 to 964 s each on 16 vCPUs (AMD EPYC, Intel Xeon).", "r²SCAN+rVV10 force constants in VASP, 3 runs (151 atoms): 457 to 588 s each on 16 vCPUs (AMD EPYC, Intel Xeon)."]}